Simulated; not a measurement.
{"material": "amorphous Dy₀.₆Zr₀.₄O₁.₇ on GaN", "family": "amorphous insulators on GaN and silicon carbide", "design": {"channel": "GaN", "host": "Dy", "guest": "Zr", "share": 0.4, "nitrogen": 0}, "what": "one periodic stack of amorphous Dy₀.₆Zr₀.₄O₁.₇ and GaN(0001), with two interfaces", "formula": "Dy24Ga120Zr16H18N120O77", "method": "Quenched from the melt with the learned potential PET-MAD, and partly relaxed in r²SCAN (our DFT code) with the channel's inner planes held. The barriers use this stack's line-up, HSE06 edges for the channel, and dielectric-dependent PBE0 edges for the vibrating glass. The channel is two mirrored halves, whose backs are capped with hydrogen and face each other across a gap.", "check_against_measurements": {"summary": "Barriers for holes were compared with 18 photoemission values from three groups, mostly of simple oxides on GaN. A change of insulator within one group's values was 0.63 eV off, against 1.03 eV for predicting no change, but among the metal oxides alone it was hardly better than predicting no change. Barriers for electrons failed the same check (1.6 eV off, no better than no change), and oxynitrides, the interface's own dipole and the other properties are unchecked.", "properties": {"barrier for holes": {"bar": "missed, with an error in a change of 0.63 eV, where 0.5 was allowed and predicting no change gives 1.03", "least_change_taken_as_resolved": "0.65 eV"}}, "failed": {"barrier for electrons": "an error in a change of 1.63 eV, against a bar of 0.50 and 1.60 for predicting no change"}}, "known_limit": "Against 12 measured cases on GaN and SiC, ten of this method's conduction edges were within about 0.8 eV, as often high as low. MgO's was about 3 eV too low, and that of an oxide of Al and Ti 1.5 eV too high. So a change in the barrier for electrons between insulators was no better than predicting none. Where our DFT code holds a lanthanide's 4f shell in the core, it uses pslibrary's PAW files with an added f projector. That projector was set by agreement with VASP, so a repeat in VASP isn't wholly independent.", "caveats": ["The learned potential treated Dy as Y. DFT has Dy with its 4f shell in the core, so the edges leave out any 4f levels.", "By our own rule, a cell is partly crystallised if its cations' strongest Bragg peak is over half a perfect crystal's. Glassy ones have 0.15 to 0.4 of it, and some lie between.", "The hybrid's gaps of these glasses can miss those of real films by about 2 eV either way. Silica's is 9.9 eV against a measured 8.9 (Afanas'ev and Stesmans, 2000), and MgO's barriers on GaN are 2.3 eV for holes and 0.1 for electrons, against a measured 1.2 and 2.8 (Supardan and colleagues, 2019)."], "quench_ps": 13.8, "partly_crystallised": false, "strongest_bragg_peak_of_the_cations": 0.385, "barriers_ev": {"electrons": 1.413, "holes": 1.217}, "r2scan_gap_at_one_k_point_ev": 2.412, "largest_force_left_ev_angstrom": 0.06, "structure_from_learned_potential": {"lattice_angstrom": [[9.567, 5.524, 0.0], [-9.567, 5.524, 0.0], [0.0, 0.0, 45.813]], "sites_fractional": [["Ga", 0.9925, 0.4912, 0.6088], ["Ga", 0.1654, 0.8289, 0.6101], ["Ga", 0.9965, 0.9946, 0.6148], ["Ga", 0.1625, 0.3325, 0.6129], ["Ga", 0.3304, 0.6618, 0.6138], ["Ga", 0.3271, 0.1636, 0.6142], ["Ga", 0.4965, 0.4943, 0.6117], ["Ga", 0.6661, 0.829, 0.6149], ["Ga", 0.4976, 0.9962, 0.6151], ["Ga", 0.6597, 0.3264, 0.6113], ["Ga", 0.8303, 0.6621, 0.6036], ["Ga", 0.8313, 0.1658, 0.6137], ["N", 0.1635, 0.6596, 0.5978], ["N", 0.3332, 0.9998, 0.5991], ["N", 0.1614, 0.1613, 0.5994], ["N", 0.3316, 0.4974, 0.5984], ["N", 0.4991, 0.8296, 0.6001], ["N", 0.4936, 0.3267, 0.5982], ["N", 0.6639, 0.6646, 0.598], ["N", 0.831, 0.9968, 0.6002], ["N", 0.6626, 0.1609, 0.5986], ["N", 0.8255, 0.4938, 0.5964], ["N", 0.9974, 0.8306, 0.5978], ["N", 0.9948, 0.3265, 0.5971], ["Ga", 0.1674, 0.6658, 0.5554], ["Ga", 0.3351, 0.0016, 0.5563], ["Ga", 0.1664, 0.1661, 0.5566], ["Ga", 0.3325, 0.4997, 0.5561], ["Ga", 0.4998, 0.8332, 0.557], ["Ga", 0.4986, 0.332, 0.5558], ["Ga", 0.6642, 0.667, 0.5549], ["Ga", 0.8332, 0.9999, 0.557], ["Ga", 0.666, 0.1649, 0.5562], ["Ga", 0.8322, 0.4975, 0.5539], ["Ga", 0.0017, 0.8357, 0.5547], ["Ga", 0.9994, 0.3311, 0.5553], ["N", 0.0, 0.5, 0.5418], ["N", 0.1667, 0.8333, 0.5418], ["N", 0.0, 0.0, 0.5418], ["N", 0.1667, 0.3333, 0.5418], ["N", 0.3333, 0.6667, 0.5418], ["N", 0.3333, 0.1667, 0.5418], ["N", 0.5, 0.5, 0.5418], ["N", 0.6667, 0.8333, 0.5418], ["N", 0.5, 0.0, 0.5418], ["N", 0.6667, 0.3333, 0.5418], ["N", 0.8333, 0.6667, 0.5418], ["N", 0.8333, 0.1667, 0.5418], ["Ga", 0.0, 0.5, 0.4991], ["Ga", 0.1667, 0.8333, 0.4991], ["Ga", 0.0, 0.0, 0.4991], ["Ga", 0.1667, 0.3333, 0.4991], ["Ga", 0.3333, 0.6667, 0.4991], ["Ga", 0.3333, 0.1667, 0.4991], ["Ga", 0.5, 0.5, 0.4991], ["Ga", 0.6667, 0.8333, 0.4991], ["Ga", 0.5, 0.0, 0.4991], ["Ga", 0.6667, 0.3333, 0.4991], ["Ga", 0.8333, 0.6667, 0.4991], ["Ga", 0.8333, 0.1667, 0.4991], ["N", 0.1667, 0.6667, 0.4851], ["N", 0.3333, 1.0, 0.4851], ["N", 0.1667, 0.1667, 0.4851], ["N", 0.3333, 0.5, 0.4851], ["N", 0.5, 0.8333, 0.4851], ["N", 0.5, 0.3333, 0.4851], ["N", 0.6667, 0.6667, 0.4851], ["N", 0.8333, 1.0, 0.4851], ["N", 0.6667, 0.1667, 0.4851], ["N", 0.8333, 0.5, 0.4851], ["N", 0.0, 0.8333, 0.4851], ["N", 1.0, 0.3333, 0.4851], ["Ga", 0.1667, 0.6667, 0.4424], ["Ga", 0.3333, 1.0, 0.4424], ["Ga", 0.1667, 0.1667, 0.4424], ["Ga", 0.3333, 0.5, 0.4424], ["Ga", 0.5, 0.8333, 0.4424], ["Ga", 0.5, 0.3333, 0.4424], ["Ga", 0.6667, 0.6667, 0.4424], ["Ga", 0.8333, 1.0, 0.4424], ["Ga", 0.6667, 0.1667, 0.4424], ["Ga", 0.8333, 0.5, 0.4424], ["Ga", 0.0, 0.8333, 0.4424], ["Ga", 1.0, 0.3333, 0.4424], ["N", 0.0, 0.5, 0.4284], ["N", 0.1667, 0.8333, 0.4284], ["N", 0.0, 0.0, 0.4284], ["N", 0.1667, 0.3333, 0.4284], ["N", 0.3333, 0.6667, 0.4284], ["N", 0.3333, 0.1667, 0.4284], ["N", 0.5, 0.5, 0.4284], ["N", 0.6667, 0.8333, 0.4284], ["N", 0.5, 0.0, 0.4284], ["N", 0.6667, 0.3333, 0.4284], ["N", 0.8333, 0.6667, 0.4284], ["N", 0.8333, 0.1667, 0.4284], ["Ga", 0.0, 0.5, 0.3857], ["Ga", 0.1667, 0.8333, 0.3857], ["Ga", 0.0, 0.0, 0.3857], ["Ga", 0.1667, 0.3333, 0.3857], ["Ga", 0.3333, 0.6667, 0.3857], ["Ga", 0.3333, 0.1667, 0.3857], ["Ga", 0.5, 0.5, 0.3857], ["Ga", 0.6667, 0.8333, 0.3857], ["Ga", 0.5, 0.0, 0.3857], ["Ga", 0.6667, 0.3333, 0.3857], ["Ga", 0.8333, 0.6667, 0.3857], ["Ga", 0.8333, 0.1667, 0.3857], ["N", 0.1667, 0.6667, 0.3717], ["N", 0.3333, 1.0, 0.3717], ["N", 0.1667, 0.1667, 0.3717], ["N", 0.3333, 0.5, 0.3717], ["N", 0.5, 0.8333, 0.3717], ["N", 0.5, 0.3333, 0.3717], ["N", 0.6667, 0.6667, 0.3717], ["N", 0.8333, 1.0, 0.3717], ["N", 0.6667, 0.1667, 0.3717], ["N", 0.8333, 0.5, 0.3717], ["N", 0.0, 0.8333, 0.3717], ["N", 1.0, 0.3333, 0.3717], ["H", 0.3333, 1.0, 0.3494], ["H", 0.1667, 0.1667, 0.3494], ["H", 0.3333, 0.5, 0.3494], ["H", 0.5, 0.8333, 0.3494], ["H", 0.6667, 0.6667, 0.3494], ["H", 0.6667, 0.1667, 0.3494], ["H", 0.8333, 0.5, 0.3494], ["H", 0.0, 0.8333, 0.3494], ["H", 1.0, 0.3333, 0.3494], ["Ga", 0.0077, 0.5064, 0.999], ["Ga", 0.1712, 0.8378, 0.001], ["Ga", 0.0036, 0.0039, 0.0009], ["Ga", 0.1686, 0.336, 0.0003], ["Ga", 0.3359, 0.6696, 0.0011], ["Ga", 0.3413, 0.1766, 0.0027], ["Ga", 0.5033, 0.503, 0.9987], ["Ga", 0.6679, 0.841, 0.9961], ["Ga", 0.4994, 0.0052, 0.0003], ["Ga", 0.6686, 0.3367, 0.9992], ["Ga", 0.8355, 0.6694, 0.0074], ["Ga", 0.8326, 0.1681, 0.9966], ["N", 0.1697, 0.671, 0.0148], ["N", 0.3346, 0.0057, 0.0151], ["N", 0.1695, 0.1699, 0.0146], ["N", 0.3374, 0.5018, 0.014], ["N", 0.5046, 0.8385, 0.0135], ["N", 0.5079, 0.3427, 0.015], ["N", 0.6687, 0.6742, 0.0124], ["N", 0.834, 0.0025, 0.0125], ["N", 0.6697, 0.1718, 0.0135], ["N", 0.8372, 0.5025, 0.0139], ["N", 0.0025, 0.8359, 0.0149], ["N", 0.9989, 0.3345, 0.0127], ["Ga", 0.167, 0.6668, 0.0569], ["Ga", 0.3341, 0.0007, 0.0571], ["Ga", 0.1671, 0.1674, 0.057], ["Ga", 0.3337, 0.4998, 0.0565], ["Ga", 0.5011, 0.8344, 0.0561], ["Ga", 0.5017, 0.3351, 0.057], ["Ga", 0.6647, 0.6679, 0.0567], ["Ga", 0.8325, 0.0005, 0.0556], ["Ga", 0.6677, 0.1674, 0.056], ["Ga", 0.8338, 0.4981, 0.0571], ["Ga", 0.0021, 0.8352, 0.0578], ["Ga", 0.9992, 0.3327, 0.0557], ["N", 0.0, 0.5, 0.0707], ["N", 0.1667, 0.8333, 0.0707], ["N", 0.0, 0.0, 0.0707], ["N", 0.1667, 0.3333, 0.0707], ["N", 0.3333, 0.6667, 0.0707], ["N", 0.3333, 0.1667, 0.0707], ["N", 0.5, 0.5, 0.0707], ["N", 0.6667, 0.8333, 0.0707], ["N", 0.5, 0.0, 0.0707], ["N", 0.6667, 0.3333, 0.0707], ["N", 0.8333, 0.6667, 0.0707], ["N", 0.8333, 0.1667, 0.0707], ["Ga", 0.0, 0.5, 0.1134], ["Ga", 0.1667, 0.8333, 0.1134], ["Ga", 0.0, 0.0, 0.1134], ["Ga", 0.1667, 0.3333, 0.1134], ["Ga", 0.3333, 0.6667, 0.1134], ["Ga", 0.3333, 0.1667, 0.1134], ["Ga", 0.5, 0.5, 0.1134], ["Ga", 0.6667, 0.8333, 0.1134], ["Ga", 0.5, 0.0, 0.1134], ["Ga", 0.6667, 0.3333, 0.1134], ["Ga", 0.8333, 0.6667, 0.1134], ["Ga", 0.8333, 0.1667, 0.1134], ["N", 0.1667, 0.6667, 0.1274], ["N", 0.3333, 1.0, 0.1274], ["N", 0.1667, 0.1667, 0.1274], ["N", 0.3333, 0.5, 0.1274], ["N", 0.5, 0.8333, 0.1274], ["N", 0.5, 0.3333, 0.1274], ["N", 0.6667, 0.6667, 0.1274], ["N", 0.8333, 1.0, 0.1274], ["N", 0.6667, 0.1667, 0.1274], ["N", 0.8333, 0.5, 0.1274], ["N", 0.0, 0.8333, 0.1274], ["N", 1.0, 0.3333, 0.1274], ["Ga", 0.1667, 0.6667, 0.1701], ["Ga", 0.3333, 1.0, 0.1701], ["Ga", 0.1667, 0.1667, 0.1701], ["Ga", 0.3333, 0.5, 0.1701], ["Ga", 0.5, 0.8333, 0.1701], ["Ga", 0.5, 0.3333, 0.1701], ["Ga", 0.6667, 0.6667, 0.1701], ["Ga", 0.8333, 1.0, 0.1701], ["Ga", 0.6667, 0.1667, 0.1701], ["Ga", 0.8333, 0.5, 0.1701], ["Ga", 0.0, 0.8333, 0.1701], ["Ga", 1.0, 0.3333, 0.1701], ["N", 0.0, 0.5, 0.184], ["N", 0.1667, 0.8333, 0.184], ["N", 0.0, 0.0, 0.184], ["N", 0.1667, 0.3333, 0.184], ["N", 0.3333, 0.6667, 0.184], ["N", 0.3333, 0.1667, 0.184], ["N", 0.5, 0.5, 0.184], ["N", 0.6667, 0.8333, 0.184], ["N", 0.5, 0.0, 0.184], ["N", 0.6667, 0.3333, 0.184], ["N", 0.8333, 0.6667, 0.184], ["N", 0.8333, 0.1667, 0.184], ["Ga", 0.0, 0.5, 0.2268], ["Ga", 0.1667, 0.8333, 0.2268], ["Ga", 0.0, 0.0, 0.2268], ["Ga", 0.1667, 0.3333, 0.2268], ["Ga", 0.3333, 0.6667, 0.2268], ["Ga", 0.3333, 0.1667, 0.2268], ["Ga", 0.5, 0.5, 0.2268], ["Ga", 0.6667, 0.8333, 0.2268], ["Ga", 0.5, 0.0, 0.2268], ["Ga", 0.6667, 0.3333, 0.2268], ["Ga", 0.8333, 0.6667, 0.2268], ["Ga", 0.8333, 0.1667, 0.2268], ["N", 0.1667, 0.6667, 0.2407], ["N", 0.3333, 1.0, 0.2407], ["N", 0.1667, 0.1667, 0.2407], ["N", 0.3333, 0.5, 0.2407], ["N", 0.5, 0.8333, 0.2407], ["N", 0.5, 0.3333, 0.2407], ["N", 0.6667, 0.6667, 0.2407], ["N", 0.8333, 1.0, 0.2407], ["N", 0.6667, 0.1667, 0.2407], ["N", 0.8333, 0.5, 0.2407], ["N", 0.0, 0.8333, 0.2407], ["N", 1.0, 0.3333, 0.2407], ["H", 0.3333, 1.0, 0.263], ["H", 0.1667, 0.1667, 0.263], ["H", 0.3333, 0.5, 0.263], ["H", 0.5, 0.8333, 0.263], ["H", 0.6667, 0.6667, 0.263], ["H", 0.6667, 0.1667, 0.263], ["H", 0.8333, 0.5, 0.263], ["H", 0.0, 0.8333, 0.263], ["H", 1.0, 0.3333, 0.263], ["Dy", 0.2083, 0.0361, 0.9387], ["Zr", 0.9845, 0.03, 0.7421], ["O", 0.2506, 0.55, 0.9053], ["Zr", 0.7799, 0.6254, 0.8094], ["O", 0.3482, 0.7923, 0.7974], ["O", 0.9152, 0.078, 0.8329], ["O", 0.6579, 0.327, 0.6514], ["O", 0.8533, 0.3003, 0.855], ["Zr", 0.8123, 0.3359, 0.6772], ["Zr", 0.4927, 0.009, 0.8054], ["O", 0.9528, 0.4727, 0.6478], ["O", 0.532, 0.8214, 0.7152], ["O", 0.8751, 0.61, 0.8491], ["O", 0.3184, 0.1647, 0.6559], ["O", 0.9502, 0.7087, 0.7858], ["O", 0.3194, 0.6508, 0.6542], ["Dy", 0.1341, 0.199, 0.8153], ["O", 0.1691, 0.8196, 0.6492], ["O", 0.6271, 0.2088, 0.8186], ["O", 0.6748, 0.361, 0.959], ["Dy", 0.8675, 0.9379, 0.927], ["O", 0.13, 0.5752, 0.7555], ["O", 0.1978, 0.8596, 0.7608], ["Zr", 0.6323, 0.2341, 0.7375], ["Zr", 0.5107, 0.344, 0.9331], ["O", 0.5027, 0.0336, 0.7609], ["O", 0.0712, 0.3322, 0.7854], ["O", 0.6648, 0.6633, 0.7034], ["O", 0.3712, 0.3956, 0.91], ["O", 0.3215, 0.2181, 0.8456], ["Dy", 0.1006, 0.5098, 0.8659], ["O", 0.4553, 0.2783, 0.7587], ["Zr", 0.294, 0.0455, 0.8668], ["O", 0.6748, 0.8141, 0.6556], ["Zr", 0.3011, 0.0631, 0.7518], ["Dy", 0.506, 0.3404, 0.6813], ["O", 0.4535, 0.0199, 0.8555], ["O", 0.9856, 0.3302, 0.9044], ["O", 0.0152, 0.9887, 0.9614], ["O", 0.4408, 0.1295, 0.7135], ["O", 0.1587, 0.1207, 0.7708], ["Dy", 0.6563, 0.7574, 0.7442], ["O", 0.2066, 0.7485, 0.8603], ["O", 0.7745, 0.7723, 0.8415], ["O", 0.2291, 0.7838, 0.7083], ["O", 0.3259, 0.5913, 0.8439], ["Zr", 0.0274, 0.757, 0.8771], ["O", 0.8694, 0.7678, 0.9009], ["Dy", 0.8518, 0.3979, 0.9286], ["O", 0.7118, 0.4411, 0.7921], ["Zr", 0.7061, 0.6211, 0.8755], ["O", 0.0821, 0.2493, 0.7271], ["O", 0.8141, 0.1736, 0.654], ["O", 0.6754, 0.4453, 0.9008], ["O", 0.1796, 0.8514, 0.9613], ["Zr", 0.6237, 0.0214, 0.9317], ["O", 0.3625, 0.3976, 0.7032], ["O", 0.4605, 0.8402, 0.9113], ["Dy", 0.6685, 0.987, 0.6817], ["Zr", 0.1638, 0.3364, 0.9197], ["Dy", 0.0145, 0.7013, 0.7358], ["O", 0.0162, 0.5263, 0.9594], ["O", 0.981, 0.4593, 0.7062], ["Zr", 0.7574, 0.9019, 0.8139], ["O", 0.3326, 0.6625, 0.9617], ["O", 0.0655, 0.5465, 0.8182], ["O", 0.692, 0.387, 0.7087], ["O", 0.3697, 0.2065, 0.9625], ["O", 0.1844, 0.9075, 0.9018], ["O", 0.1666, 0.326, 0.9607], ["O", 0.4949, 0.9909, 0.6557], ["O", 0.3361, 0.3916, 0.8024], ["O", 0.587, 0.4674, 0.8439], ["Dy", 0.1288, 0.179, 0.68], ["O", 0.8189, 0.2997, 0.7615], ["Dy", 0.4349, 0.7973, 0.8647], ["O", 0.3995, 0.5989, 0.7551], ["O", 0.0578, 0.1264, 0.9056], ["Dy", 0.6312, 0.2572, 0.8688], ["Dy", 0.1989, 0.7019, 0.9332], ["O", 0.673, 0.709, 0.7898], ["Dy", 0.3147, 0.3699, 0.7492], ["O", 0.8695, 0.9956, 0.7037], ["Dy", 0.3524, 0.7792, 0.7451], ["Dy", 0.4662, 0.6177, 0.6808], ["Dy", 0.3742, 0.4384, 0.8609], ["Dy", 0.3111, 0.9765, 0.6787], ["O", 0.9512, 0.701, 0.6892], ["O", 0.3391, 0.0552, 0.802], ["O", 0.1316, 0.3165, 0.8577], ["Zr", 0.8538, 0.8078, 0.686], ["O", 0.9926, 0.9716, 0.655], ["O", 0.8955, 0.8189, 0.7342], ["O", 0.8064, 0.1465, 0.9566], ["O", 0.6645, 0.8443, 0.954], ["O", 0.7287, 0.1725, 0.7091], ["Zr", 0.0082, 0.3733, 0.7436], ["Dy", 0.8613, 0.363, 0.8079], ["Dy", 0.2575, 0.5509, 0.7982], ["O", 0.8211, 0.9733, 0.7708], ["O", 0.109, 0.9153, 0.8447], ["Dy", 0.4674, 0.6448, 0.9303], ["O", 0.0098, 0.594, 0.9016], ["O", 0.5486, 0.6531, 0.8838], ["Zr", 0.9191, 0.1688, 0.8738], ["O", 0.5161, 0.4989, 0.6511], ["O", 0.4077, 0.1746, 0.9019], ["O", 0.5235, 0.5104, 0.9582], ["O", 0.1626, 0.0398, 0.7172], ["O", 0.1462, 0.3295, 0.6519], ["Dy", 0.1461, 0.7844, 0.8096], ["O", 0.4947, 0.0149, 0.9608], ["Dy", 0.4857, 0.3064, 0.8066], ["O", 0.597, 0.9147, 0.8271], ["O", 0.6776, 0.1946, 0.9082], ["O", 0.7662, 0.0075, 0.8957], ["Dy", 0.1234, 0.6324, 0.6727]]}, "structure_after_r2scan": {"lattice_angstrom": [[9.567, 5.524, 0.0], [-9.567, 5.524, 0.0], [0.0, 0.0, 45.813]], "sites_fractional": [["Ga", 0.9937, 0.493, 0.6091], ["Ga", 0.1671, 0.8315, 0.6104], ["Ga", 0.9976, 0.9981, 0.6161], ["Ga", 0.1643, 0.3356, 0.6129], ["Ga", 0.3331, 0.664, 0.6135], ["Ga", 0.3303, 0.1667, 0.6144], ["Ga", 0.4984, 0.4968, 0.6122], ["Ga", 0.6673, 0.8315, 0.6151], ["Ga", 0.4991, 0.9986, 0.6151], ["Ga", 0.6622, 0.3291, 0.6121], ["Ga", 0.8318, 0.6642, 0.6044], ["Ga", 0.8325, 0.1684, 0.6143], ["N", 0.1648, 0.6617, 0.5979], ["N", 0.3348, 0.0024, 0.5991], ["N", 0.1632, 0.1636, 0.5999], ["N", 0.3339, 0.4995, 0.5982], ["N", 0.5009, 0.8325, 0.6], ["N", 0.4964, 0.3296, 0.5986], ["N", 0.6654, 0.6668, 0.5982], ["N", 0.8326, 0.9995, 0.6005], ["N", 0.6644, 0.1639, 0.5989], ["N", 0.8271, 0.4959, 0.5967], ["N", 0.9987, 0.8338, 0.5984], ["N", 0.996, 0.3285, 0.5973], ["Ga", 0.1675, 0.666, 0.5556], ["Ga", 0.3355, 0.0021, 0.5564], ["Ga", 0.1664, 0.1662, 0.557], ["Ga", 0.3328, 0.4999, 0.5561], ["Ga", 0.5003, 0.8337, 0.557], ["Ga", 0.4989, 0.3322, 0.5561], ["Ga", 0.6643, 0.6672, 0.5552], ["Ga", 0.8335, 0.0004, 0.5573], ["Ga", 0.6664, 0.1654, 0.5565], ["Ga", 0.8321, 0.4977, 0.5542], ["Ga", 0.0017, 0.8361, 0.5552], ["Ga", 0.9994, 0.3313, 0.5555], ["N", 0.0, 0.5, 0.5418], ["N", 0.1667, 0.8333, 0.5418], ["N", 0.0, 0.0, 0.5418], ["N", 0.1667, 0.3333, 0.5418], ["N", 0.3333, 0.6667, 0.5418], ["N", 0.3333, 0.1667, 0.5418], ["N", 0.5, 0.5, 0.5418], ["N", 0.6667, 0.8333, 0.5418], ["N", 0.5, 0.0, 0.5418], ["N", 0.6667, 0.3333, 0.5418], ["N", 0.8333, 0.6667, 0.5418], ["N", 0.8333, 0.1667, 0.5418], ["Ga", 0.0, 0.5, 0.4991], ["Ga", 0.1667, 0.8333, 0.4991], ["Ga", 0.0, 0.0, 0.4991], ["Ga", 0.1667, 0.3333, 0.4991], ["Ga", 0.3333, 0.6667, 0.4991], ["Ga", 0.3333, 0.1667, 0.4991], ["Ga", 0.5, 0.5, 0.4991], ["Ga", 0.6667, 0.8333, 0.4991], ["Ga", 0.5, 0.0, 0.4991], ["Ga", 0.6667, 0.3333, 0.4991], ["Ga", 0.8333, 0.6667, 0.4991], ["Ga", 0.8333, 0.1667, 0.4991], ["N", 0.1667, 0.6667, 0.4851], ["N", 0.3333, 1.0, 0.4851], ["N", 0.1667, 0.1667, 0.4851], ["N", 0.3333, 0.5, 0.4851], ["N", 0.5, 0.8333, 0.4851], ["N", 0.5, 0.3333, 0.4851], ["N", 0.6667, 0.6667, 0.4851], ["N", 0.8333, 1.0, 0.4851], ["N", 0.6667, 0.1667, 0.4851], ["N", 0.8333, 0.5, 0.4851], ["N", 0.0, 0.8333, 0.4851], ["N", 1.0, 0.3333, 0.4851], ["Ga", 0.1667, 0.6667, 0.4424], ["Ga", 0.3333, 1.0, 0.4424], ["Ga", 0.1667, 0.1667, 0.4424], ["Ga", 0.3333, 0.5, 0.4424], ["Ga", 0.5, 0.8333, 0.4424], ["Ga", 0.5, 0.3333, 0.4424], ["Ga", 0.6667, 0.6667, 0.4424], ["Ga", 0.8333, 1.0, 0.4424], ["Ga", 0.6667, 0.1667, 0.4424], ["Ga", 0.8333, 0.5, 0.4424], ["Ga", 0.0, 0.8333, 0.4424], ["Ga", 1.0, 0.3333, 0.4424], ["N", 0.0, 0.5, 0.4284], ["N", 0.1667, 0.8333, 0.4284], ["N", 0.0, 0.0, 0.4284], ["N", 0.1667, 0.3333, 0.4284], ["N", 0.3333, 0.6667, 0.4284], ["N", 0.3333, 0.1667, 0.4284], ["N", 0.5, 0.5, 0.4284], ["N", 0.6667, 0.8333, 0.4284], ["N", 0.5, 0.0, 0.4284], ["N", 0.6667, 0.3333, 0.4284], ["N", 0.8333, 0.6667, 0.4284], ["N", 0.8333, 0.1667, 0.4284], ["Ga", 0.0, 0.5, 0.3857], ["Ga", 0.1667, 0.8333, 0.3857], ["Ga", 0.0, 0.0, 0.3857], ["Ga", 0.1667, 0.3333, 0.3857], ["Ga", 0.3333, 0.6667, 0.3857], ["Ga", 0.3333, 0.1667, 0.3857], ["Ga", 0.5, 0.5, 0.3857], ["Ga", 0.6667, 0.8333, 0.3857], ["Ga", 0.5, 0.0, 0.3857], ["Ga", 0.6667, 0.3333, 0.3857], ["Ga", 0.8333, 0.6667, 0.3857], ["Ga", 0.8333, 0.1667, 0.3857], ["N", 0.1667, 0.6667, 0.3717], ["N", 0.3333, 1.0, 0.3717], ["N", 0.1667, 0.1667, 0.3717], ["N", 0.3333, 0.5, 0.3717], ["N", 0.5, 0.8333, 0.3717], ["N", 0.5, 0.3333, 0.3717], ["N", 0.6667, 0.6667, 0.3717], ["N", 0.8333, 1.0, 0.3717], ["N", 0.6667, 0.1667, 0.3717], ["N", 0.8333, 0.5, 0.3717], ["N", 0.0, 0.8333, 0.3717], ["N", 1.0, 0.3333, 0.3717], ["H", 0.3333, 1.0, 0.3494], ["H", 0.1667, 0.1667, 0.3494], ["H", 0.3333, 0.5, 0.3494], ["H", 0.5, 0.8333, 0.3494], ["H", 0.6667, 0.6667, 0.3494], ["H", 0.6667, 0.1667, 0.3494], ["H", 0.8333, 0.5, 0.3494], ["H", 0.0, 0.8333, 0.3494], ["H", 1.0, 0.3333, 0.3494], ["Ga", 0.0061, 0.5041, 0.9989], ["Ga", 0.1707, 0.8356, 0.0004], ["Ga", 0.0014, 0.0008, 0.0004], ["Ga", 0.1675, 0.334, 0.0005], ["Ga", 0.3357, 0.6678, 0.0007], ["Ga", 0.3392, 0.173, 0.002], ["Ga", 0.5025, 0.5007, 0.9984], ["Ga", 0.6684, 0.8397, 0.9959], ["Ga", 0.4993, 0.003, 0.9999], ["Ga", 0.6668, 0.3339, 0.9991], ["Ga", 0.8355, 0.668, 0.0071], ["Ga", 0.8318, 0.1689, 0.9966], ["N", 0.1694, 0.6691, 0.0145], ["N", 0.3343, 0.0034, 0.0148], ["N", 0.1681, 0.167, 0.0144], ["N", 0.3371, 0.5001, 0.0139], ["N", 0.5045, 0.8364, 0.0133], ["N", 0.5055, 0.3396, 0.0147], ["N", 0.6683, 0.6723, 0.0123], ["N", 0.8337, 0.0024, 0.0123], ["N", 0.6681, 0.1698, 0.0137], ["N", 0.8357, 0.5005, 0.0138], ["N", 0.0027, 0.8342, 0.015], ["N", 0.9989, 0.3337, 0.013], ["Ga", 0.1669, 0.6668, 0.0566], ["Ga", 0.334, 0.0005, 0.0568], ["Ga", 0.1669, 0.1669, 0.0567], ["Ga", 0.3337, 0.4997, 0.0563], ["Ga", 0.5011, 0.8341, 0.0559], ["Ga", 0.5011, 0.3345, 0.0568], ["Ga", 0.6646, 0.6679, 0.0565], ["Ga", 0.8325, 0.0006, 0.0554], ["Ga", 0.6672, 0.1669, 0.056], ["Ga", 0.8337, 0.4979, 0.057], ["Ga", 0.0022, 0.8351, 0.0576], ["Ga", 0.999, 0.3326, 0.0558], ["N", 0.0, 0.5, 0.0707], ["N", 0.1667, 0.8333, 0.0707], ["N", 0.0, 0.0, 0.0707], ["N", 0.1667, 0.3333, 0.0707], ["N", 0.3333, 0.6667, 0.0707], ["N", 0.3333, 0.1667, 0.0707], ["N", 0.5, 0.5, 0.0707], ["N", 0.6667, 0.8333, 0.0707], ["N", 0.5, 0.0, 0.0707], ["N", 0.6667, 0.3333, 0.0707], ["N", 0.8333, 0.6667, 0.0707], ["N", 0.8333, 0.1667, 0.0707], ["Ga", 0.0, 0.5, 0.1134], ["Ga", 0.1667, 0.8333, 0.1134], ["Ga", 0.0, 0.0, 0.1134], ["Ga", 0.1667, 0.3333, 0.1134], ["Ga", 0.3333, 0.6667, 0.1134], ["Ga", 0.3333, 0.1667, 0.1134], ["Ga", 0.5, 0.5, 0.1134], ["Ga", 0.6667, 0.8333, 0.1134], ["Ga", 0.5, 0.0, 0.1134], ["Ga", 0.6667, 0.3333, 0.1134], ["Ga", 0.8333, 0.6667, 0.1134], ["Ga", 0.8333, 0.1667, 0.1134], ["N", 0.1667, 0.6667, 0.1274], ["N", 0.3333, 1.0, 0.1274], ["N", 0.1667, 0.1667, 0.1274], ["N", 0.3333, 0.5, 0.1274], ["N", 0.5, 0.8333, 0.1274], ["N", 0.5, 0.3333, 0.1274], ["N", 0.6667, 0.6667, 0.1274], ["N", 0.8333, 1.0, 0.1274], ["N", 0.6667, 0.1667, 0.1274], ["N", 0.8333, 0.5, 0.1274], ["N", 0.0, 0.8333, 0.1274], ["N", 1.0, 0.3333, 0.1274], ["Ga", 0.1667, 0.6667, 0.1701], ["Ga", 0.3333, 1.0, 0.1701], ["Ga", 0.1667, 0.1667, 0.1701], ["Ga", 0.3333, 0.5, 0.1701], ["Ga", 0.5, 0.8333, 0.1701], ["Ga", 0.5, 0.3333, 0.1701], ["Ga", 0.6667, 0.6667, 0.1701], ["Ga", 0.8333, 1.0, 0.1701], ["Ga", 0.6667, 0.1667, 0.1701], ["Ga", 0.8333, 0.5, 0.1701], ["Ga", 0.0, 0.8333, 0.1701], ["Ga", 1.0, 0.3333, 0.1701], ["N", 0.0, 0.5, 0.184], ["N", 0.1667, 0.8333, 0.184], ["N", 0.0, 0.0, 0.184], ["N", 0.1667, 0.3333, 0.184], ["N", 0.3333, 0.6667, 0.184], ["N", 0.3333, 0.1667, 0.184], ["N", 0.5, 0.5, 0.184], ["N", 0.6667, 0.8333, 0.184], ["N", 0.5, 0.0, 0.184], ["N", 0.6667, 0.3333, 0.184], ["N", 0.8333, 0.6667, 0.184], ["N", 0.8333, 0.1667, 0.184], ["Ga", 0.0, 0.5, 0.2268], ["Ga", 0.1667, 0.8333, 0.2268], ["Ga", 0.0, 0.0, 0.2268], ["Ga", 0.1667, 0.3333, 0.2268], ["Ga", 0.3333, 0.6667, 0.2268], ["Ga", 0.3333, 0.1667, 0.2268], ["Ga", 0.5, 0.5, 0.2268], ["Ga", 0.6667, 0.8333, 0.2268], ["Ga", 0.5, 0.0, 0.2268], ["Ga", 0.6667, 0.3333, 0.2268], ["Ga", 0.8333, 0.6667, 0.2268], ["Ga", 0.8333, 0.1667, 0.2268], ["N", 0.1667, 0.6667, 0.2407], ["N", 0.3333, 1.0, 0.2407], ["N", 0.1667, 0.1667, 0.2407], ["N", 0.3333, 0.5, 0.2407], ["N", 0.5, 0.8333, 0.2407], ["N", 0.5, 0.3333, 0.2407], ["N", 0.6667, 0.6667, 0.2407], ["N", 0.8333, 1.0, 0.2407], ["N", 0.6667, 0.1667, 0.2407], ["N", 0.8333, 0.5, 0.2407], ["N", 0.0, 0.8333, 0.2407], ["N", 1.0, 0.3333, 0.2407], ["H", 0.3333, 1.0, 0.263], ["H", 0.1667, 0.1667, 0.263], ["H", 0.3333, 0.5, 0.263], ["H", 0.5, 0.8333, 0.263], ["H", 0.6667, 0.6667, 0.263], ["H", 0.6667, 0.1667, 0.263], ["H", 0.8333, 0.5, 0.263], ["H", 0.0, 0.8333, 0.263], ["H", 1.0, 0.3333, 0.263], ["Dy", 0.1987, 0.0268, 0.9376], ["Zr", 0.9928, 0.0327, 0.7417], ["O", 0.2456, 0.539, 0.906], ["Zr", 0.7785, 0.6303, 0.806], ["O", 0.3537, 0.7914, 0.7974], ["O", 0.9183, 0.0687, 0.8343], ["O", 0.6641, 0.3339, 0.6522], ["O", 0.849, 0.2963, 0.8544], ["Zr", 0.8193, 0.3423, 0.6781], ["Zr", 0.4953, 0.0088, 0.8055], ["O", 0.9568, 0.4766, 0.6481], ["O", 0.5277, 0.8182, 0.7136], ["O", 0.8653, 0.5896, 0.8452], ["O", 0.3274, 0.1726, 0.6562], ["O", 0.9474, 0.6797, 0.7838], ["O", 0.3265, 0.6566, 0.6537], ["Dy", 0.13, 0.1954, 0.8142], ["O", 0.1726, 0.8245, 0.6493], ["O", 0.6241, 0.2092, 0.8189], ["O", 0.6685, 0.3516, 0.9592], ["Dy", 0.8655, 0.917, 0.9247], ["O", 0.1361, 0.5785, 0.7554], ["O", 0.1986, 0.8571, 0.7603], ["Zr", 0.6388, 0.2367, 0.7388], ["Zr", 0.5058, 0.3363, 0.9331], ["O", 0.5117, 0.0335, 0.7609], ["O", 0.1077, 0.3377, 0.7796], ["O", 0.6663, 0.6602, 0.7033], ["O", 0.3652, 0.385, 0.9105], ["O", 0.299, 0.1989, 0.8444], ["Dy", 0.1022, 0.5002, 0.8658], ["O", 0.4541, 0.2771, 0.7582], ["Zr", 0.2802, 0.032, 0.8659], ["O", 0.6763, 0.8181, 0.6557], ["Zr", 0.3055, 0.0621, 0.7513], ["Dy", 0.5154, 0.3489, 0.6827], ["O", 0.443, 0.0117, 0.8542], ["O", 0.9822, 0.3169, 0.9048], ["O", 0.0049, 0.973, 0.9613], ["O", 0.4514, 0.1315, 0.7135], ["O", 0.1656, 0.1211, 0.7703], ["Dy", 0.6714, 0.7773, 0.7414], ["O", 0.2046, 0.7386, 0.8603], ["O", 0.7615, 0.755, 0.8403], ["O", 0.2329, 0.7865, 0.7079], ["O", 0.3263, 0.5851, 0.8447], ["Zr", 0.0203, 0.7385, 0.8751], ["O", 0.8634, 0.7483, 0.8987], ["Dy", 0.8432, 0.38, 0.9288], ["O", 0.69, 0.4411, 0.7916], ["Zr", 0.6973, 0.5996, 0.8743], ["O", 0.0746, 0.2418, 0.7246], ["O", 0.8162, 0.1776, 0.6545], ["O", 0.6734, 0.4321, 0.9019], ["O", 0.1761, 0.8445, 0.9606], ["Zr", 0.6251, 0.0116, 0.9318], ["O", 0.3575, 0.3934, 0.7028], ["O", 0.4637, 0.8327, 0.9104], ["Dy", 0.6679, 0.9902, 0.6822], ["Zr", 0.1576, 0.3207, 0.92], ["Dy", 0.0191, 0.6955, 0.7342], ["O", 0.0097, 0.5202, 0.9593], ["O", 0.9892, 0.469, 0.7067], ["Zr", 0.7597, 0.9011, 0.8143], ["O", 0.3297, 0.6586, 0.9614], ["O", 0.0735, 0.5377, 0.8176], ["O", 0.6993, 0.3906, 0.7099], ["O", 0.3625, 0.1958, 0.9618], ["O", 0.1686, 0.896, 0.9003], ["O", 0.163, 0.3201, 0.9611], ["O", 0.4966, 0.9963, 0.6556], ["O", 0.3418, 0.393, 0.8049], ["O", 0.5706, 0.4322, 0.8476], ["Dy", 0.1509, 0.1981, 0.6801], ["O", 0.8289, 0.3152, 0.7643], ["Dy", 0.432, 0.7939, 0.864], ["O", 0.4015, 0.5981, 0.7545], ["O", 0.0651, 0.1105, 0.908], ["Dy", 0.6146, 0.2451, 0.8692], ["Dy", 0.1868, 0.6866, 0.9333], ["O", 0.6798, 0.721, 0.787], ["Dy", 0.3114, 0.3677, 0.7499], ["O", 0.8357, 0.9692, 0.7083], ["Dy", 0.3537, 0.7763, 0.7451], ["Dy", 0.4663, 0.6192, 0.6817], ["Dy", 0.366, 0.4246, 0.8611], ["Dy", 0.314, 0.9817, 0.6791], ["O", 0.9515, 0.7011, 0.6877], ["O", 0.3414, 0.0529, 0.8003], ["O", 0.1245, 0.3064, 0.8585], ["Zr", 0.8558, 0.809, 0.686], ["O", 0.9947, 0.9829, 0.6566], ["O", 0.9078, 0.8212, 0.7338], ["O", 0.8041, 0.1605, 0.9567], ["O", 0.6683, 0.8445, 0.9538], ["O", 0.7408, 0.1797, 0.7107], ["Zr", 0.0118, 0.3754, 0.7444], ["Dy", 0.8492, 0.3892, 0.8104], ["Dy", 0.2688, 0.5522, 0.7981], ["O", 0.8455, 0.9865, 0.7731], ["O", 0.101, 0.8945, 0.8422], ["Dy", 0.4595, 0.6341, 0.9293], ["O", 0.003, 0.5782, 0.9001], ["O", 0.5456, 0.6359, 0.8838], ["Zr", 0.9082, 0.1654, 0.8728], ["O", 0.5178, 0.5019, 0.6515], ["O", 0.405, 0.1668, 0.9001], ["O", 0.5209, 0.5051, 0.958], ["O", 0.1714, 0.0448, 0.7163], ["O", 0.1529, 0.3418, 0.6517], ["Dy", 0.1466, 0.7724, 0.8079], ["O", 0.4947, 0.006, 0.9606], ["Dy", 0.4742, 0.2947, 0.8068], ["O", 0.6013, 0.9177, 0.8276], ["O", 0.6754, 0.1796, 0.9067], ["O", 0.7698, 1.0, 0.8963], ["Dy", 0.1316, 0.6369, 0.6721]]}, "definitions": "The barrier for holes is the channel's valence edge less the insulator's, and that for electrons is the insulator's conduction edge less the channel's. By our own rule, the glass's valence edge passes over one filled level for every 20 anions, which in oxides usually puts it 0.2 to 0.7 eV under the highest, and with nitrogen can put it further. Its conduction edge passes over up to as many empty levels that are spread over fewer than ten atoms.", "run_times": ["r²SCAN and HSE06 on the channel's crystal in our DFT code (4 atoms): 11 s on 16 vCPUs (Intel Xeon).", "melt, quench and vibrations of the glass with PET-MAD, 6 runs (100 atoms): 1,843 to 2,062 s each on 4 vCPUs (AMD EPYC).", "r²SCAN relaxation of the glass in our DFT code, 6 runs (100 atoms): 295 to 882 s each on 16 vCPUs (Intel Xeon).", "levels of the glass in our DFT code, once with HSE06 and twice with dielectric-dependent PBE0, 6 runs (100 atoms): 363 to 774 s each on 16 vCPUs (Intel Xeon).", "melt and quench of the insulator on the channel with PET-MAD, 10 runs (285 atoms): 1,331 to 2,233 s each on 16 vCPUs (AMD EPYC).", "r²SCAN relaxation of the stack in our DFT code, 10 runs (375 atoms): 444 to 1,521 s each on 16 vCPUs (Intel Xeon)."]}